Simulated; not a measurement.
{"formula": "Mg3Zn4Ga4", "space_group": "Immm", "property": "optical response and colour of a metal", "method": {"name": "r²SCAN", "program": "dft", "known_error": "In our tests on 21 metals, its reflectance near 633 nm missed the measured one by 4 percentage points in the median, but by 19 to 28 in copper, TiN and AuAl₂, and in an earlier test by 38 in VN."}, "notes": ["The spectrum is that of independent particles, without local fields or spin–orbit coupling. The free electrons' damping isn't calculated, but taken as 0.1 eV. The transitions between bands are smeared by 0.1 eV, and their lifetimes, which would smooth peaks and dips, are left out.", "A reflectance is a flat surface's at normal incidence, and the colour is that of its mirror reflection in daylight. They and ε are means over polarisations. The film is free-standing and has that mean ε, and the sunlight is AM1.5G. The sphere is far smaller than the wavelength, and a value for a range is a mean over photon energy.", "The lowest plasmon is taken as the first energy at which ε₁ rises through zero with an ε₂ under 2, or under 5 if that zero is sharp. The strongest peak of energy loss can lie far higher. Over 8 eV ε₁ often grazes zero, so the plasmon can be many eV wide, and another zero could have counted. Its energy hasn't been tested against measurement."], "structure": {"cell": {"a": 3.364, "b": 4.264, "c": 26.56}, "sites": [["Mg", "2a", 0, 0, 0], ["Mg", "4j", 0.5, 0, 0.3605], ["Zn", "4i", 0, 0, 0.2611], ["Zn", "4j", 0.5, 0, 0.0927], ["Ga", "4i", 0, 0, 0.4529], ["Ga", "4j", 0.5, 0, 0.185]], "relaxed_in": "r²SCAN", "starting_structure": "a calculated one from the Alexandria database"}, "values": {"unscreened_plasma_energy_of_free_electrons_eV": 7.15, "least_unscreened_plasma_energy_over_polarisations_eV": 4.4, "polarisation_of_plasmon_and_onset": "along a", "lowest_plasmon_eV": 13.18, "interband_onset_eV": null, "reflectance_percent": {"450 nm": 74, "550 nm": 76, "633 nm": 73, "650 nm": 72}, "permittivity_at_633_nm": {"ε1": 5.7, "ε2": 54}, "interband_ε2": {"0.5 eV": 76, "0.75 eV": 41, "1 eV": 20, "1.25 eV": 15, "1.5 eV": 16, "2 eV": 54, "3 eV": 17, "5 eV": 2.9}, "colour_CIELAB": {"L*": 89, "a*": -2, "b*": 1, "C*": 2}, "sunlight_absorbed_by_an_opaque_piece_percent": 26, "daylight_through_a_10_nm_film_percent": 7, "width_of_hyperbolic_range_eV": 0.27, "absorption_of_a_small_sphere_in_water_um2_per_um3": {"400 to 700 nm": 8.3, "700 to 1350 nm": 3.2}, "mean_interband_ε2_from_800_to_2500_nm": 29}, "ground_state": {"method": "r²SCAN", "program": "dft", "energy_above_hull_meV_per_atom": 54, "magnetic_order": "none"}, "notes_on_the_results": {"notes": ["The free electrons' plasma energy is 7.15 eV (9.4 along a, 6.7 along b and 4.4 along c). The plasmon is given for light polarised along a, where the crystal conducts best. With the transitions between bands, the lowest plasmon lies at 13.18 eV, where that polarisation's ε₁ rises through zero and ε₂, with the free electrons' part, is 0.37.", "Up to 8 eV, the mean ε₂ of the transitions between bands has a local peak of 54 at 2.0 eV. For light polarised along a, the ε₂ of the transitions between bands is already over 1 at 0.3 eV, the lowest energy that is looked at, so no onset is given. A clear window, in which it stays under 1 just above the plasmon, is looked for only where the plasmon lies under 5 eV.", "At 633 nm, by axis, ε is −19 + 13i along a, 26 + 69i along b and 9.9 + 80i along c. Depending on the polarisation, it reflects 79% along a, 68% along b and 72% along c, a contrast of 10 points by the unrounded values.", "Between 0.5 and 5 eV, a small sphere of it in water absorbs with its most prominent peak at 1.29 eV, where its cross-section for each volume is 4.9 μm² per μm³ and ε is −1.2 + 16i for the polarisation that absorbs most. By 5 eV that cross-section has risen further, to 67. The sphere's plasmon needs ε₁ near −3.5 and a small ε₂.", "From 1.55 eV to 1.82 eV the crystal is hyperbolic: ε₁ is negative for one polarisation and positive for another, and in both larger in size than ε₂. The loss matters least at 1.72 eV, where ε is −26 + 11i along a, 32 + 23i along b and 35 + 44i along c. Its lower end is set by the positive ε₁, and just beyond it ε is 17 + 17i along b. Its upper end is set by the positive ε₁, and just beyond it ε is 42 + 43i along b."]}, "run_times": {"this_property": ["r²SCAN single point with independent-particle optics (11 atoms, 320 k-points, 160-point k-mesh for the optics, 126 bands, k·p interpolation between the k-points): 2.7 min on 4 vCPUs (AMD EPYC)."]}}